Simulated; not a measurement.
{"formula": "CaZrFe2Si2C", "space_group": "Cm", "property": "electric field gradients and quadrupole couplings", "method": {"name": "r²SCAN", "program": "dft", "known_error": "In our tests on 74 crystals, none a known magnet or with a U, 83 quadrupole couplings lay typically 10% from the measured ones, but small ones can be far off, and in four salts with nearly degenerate d orbitals Fe's Mössbauer splittings were mostly 1.6 to 3 times too large."}, "notes": ["The gradients are for atoms at rest. Vzz is the tensor's principal value of largest size. A coupling is the size of eQVzz/h, for the isotope's tabulated quadrupole moment Q (Stone, IAEA, INDC(NDS)-0833, 2021). A site's number counts its element's sites in the structure's order.", "The gradients are those of the magnetic state, whose order, uneven filling of the orbitals or slight distortion can give a site a gradient or an asymmetry that the structure's symmetry forbids. Where it makes a site's atoms differ, the largest is given. An NQR line leaves out the hyperfine field of that order, which would split it.", "The remaining notes are on the crystal's structure and ground state.", "r²SCAN puts the magnetic metals Cr, Fe and Co too low in energy beside many of their compounds, so one that has been made can seem unstable, most of all where that element is among its competing phases.", "r²SCAN can give a metal moments that are too large, or that the real one lacks, and can choose the wrong order."], "caution": "Some of these results are doubtful; see the notes after them.", "structure": {"cell": {"a": 10.487, "b": 3.84, "c": 6.652, "beta": 129.39}, "sites": [["Ca", "2a", 0, 0, 0], ["Zr", "2a", 0.1223, 0, 0.5846], ["Fe", "2a", 0.3627, 0, 0.1974], ["Fe", "2a", 0.7698, 0, 0.3972], ["Si", "2a", 0.41, 0, 0.5872], ["Si", "2a", 0.7168, 0, -0.0062], ["C", "2a", 0.5745, 0, 0.3275]], "relaxed_in": "r²SCAN", "starting_structure": "a calculated one from the Open Quantum Materials Database"}, "values": {"sites": {"Ca": {"Vzz_1e21_V_per_m2": -0.26, "asymmetry": 0.58, "Vzz_axis": "at 59° to its shortest bond (to C)", "isotope": "43Ca", "quadrupole_coupling_size_MHz": 0.254, "highest_NQR_line_MHz": 0.052}, "Zr": {"Vzz_1e21_V_per_m2": -2.66, "asymmetry": 0.64, "isotope": "91Zr", "quadrupole_coupling_size_MHz": 11.3, "highest_NQR_line_MHz": 3.17}, "Fe1": {"Vzz_1e21_V_per_m2": -1.47, "asymmetry": 0.76}, "Fe2": {"Vzz_1e21_V_per_m2": -1.72, "asymmetry": 0.91}, "Si1": {"Vzz_1e21_V_per_m2": 3.46, "asymmetry": 0.94}, "Si2": {"Vzz_1e21_V_per_m2": 3.2, "asymmetry": 0.68}, "C": {"Vzz_1e21_V_per_m2": -2.55, "asymmetry": 0.53}}}, "ground_state": {"method": "r²SCAN", "program": "dft", "energy_above_hull_meV_per_atom": 128, "magnetic_order": "antiferromagnetic"}, "notes_on_the_results": {"notes": ["At Zr, Fe1, Fe2, Si1, Si2 and C, a coarser mesh of k-points may change the gradient by up to a quarter, or by 0.04 × 10²¹ V/m² where it is small.", "Where the asymmetry is near 1, Vzz's sign and axis say little.", "The remaining notes are on the crystal's structure and ground state.", "In its magnetic order, a distortion shifts atoms by up to 0.01 Å, which is averaged out in the structure that is given."]}, "run_times": {"this_property": ["r²SCAN single point with electric field gradients, 2 runs (14 atoms, spin-polarised): 4.4 min (486 k-points) and 7.0 min (980 k-points) on 16 vCPUs (AMD EPYC)."]}}